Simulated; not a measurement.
{"fragment": "Ta(CH3O)5", "formula": "TaC5H15O5", "covered_by": "Al*, 32 in the cell, or 17.2 a nm²", "face": "Al₃Ta(110)", "about": "Part of a network of reactions for the thermal atomic layer deposition of Al3Ta on itself. The slab was cut from the crystal at rev-vdW-DF2's lattice (a = 3.846, c = 8.550 Å), and is 8.1 Å thick, with its lowest 57% of atoms held and Al outermost. In rev-vdW-DF2 it had the lowest surface energy of 23 endings of 9 low-index faces that aren't polar, each in its smallest cell, at chemical potentials midway between those of the film's equilibria with its two neighbouring solids. In rev-vdW-DF2's tests of this slab with Cl, CO and an adatom, a finer k-mesh than the energies' moved an energy of adsorption by up to 0.01 eV (0.7%), a wider cell (where the site was the same) by 0.01 eV (0.6%), and more held layers by 0.04 eV (2.3%), where the percentages are of those energies' mean size.", "method": "Plane-wave PAW DFT in our DFT code. rev-vdW-DF2 made the structures and vibrations, from starts that learned potentials proposed, and r²SCAN+rVV10, optB88-vdW and RPBE are single points on those structures. optB88-vdW is close kin to rev-vdW-DF2, so their agreement shows little. RPBE has no dispersion, so it binds large fragments too weakly, to the slab and to each other. A star marks what is adsorbed. Energies are electronic, with no zero-point energy unless they say so. PET-MAD ran with D3 dispersion. The slab is Al88Ta24, with its lowest 64 atoms held, in a cell of 1.86 nm² by 30 Å, with a dipole correction. Its k-mesh is 2×2 shifted for structures and 3×3 shifted for energies, which are extrapolated from a Gaussian smearing of 0.2 eV. Each energy had a search for lower electronic states. rev-vdW-DF2's also tested for a magnet, and the other methods have spin only where it found one. In a bond or a structure the slab's atoms are marked (s) and the layer's (l), and z is from the slab's highest atom under the layer alone. Atoms count as bonded within 1.22 times the sum of their covalent radii plus 0.1 Å, and hollows of different stacking aren't told apart. Wavenumbers are with the slab held still, so by the reduced mass the stretch of a bond to one of its atoms is too low, by up to about half where that atom is much the lighter. The layer is held still too, so the stretch of a heavy atom's bond to one of its light atoms can be several times too low. The layer serves as the surface. Its atoms stay near their places in the lowest arrangement found in which all touch the slab, and none of the slab's moves by over about 1.8 Å. Each energy is taken against that layer alone. Whatever the equation names is added to the whole layer. Whether such a layer would form, or last at a process's temperature, isn't tested here.", "the_layer_alone_in_rev-vdW-DF2": {"copies_by_their_bonds": {"Al to 1 Al": 16, "Al to 4 Al and 1 Ta": 8, "Al to 5 Al": 8}, "contacts_of_bonding_length_between_copies": {"Al–Al": 96}}, "known_errors": ["Against 9 binding energies of H, O and small molecules on Ru, Rh and Ir, derived from measurements, the mean absolute error was 0.33 eV (29% of the mean size) in rev-vdW-DF2, 0.49 (43%) in r²SCAN+rVV10, 0.33 (29%) in optB88-vdW and 0.29 (25%) in RPBE. In rev-vdW-DF2, all of them were too strong. RPBE's error is mostly that of NH₃ and two alkanes, which it binds too weakly or not at all. In rev-vdW-DF2, 7 differences between them of over 0.2 eV (0.61 on average) were 25% off, and 100% had the right sign. So rev-vdW-DF2 missed our pass mark (0.2 eV and 25%, with differences under 50% off and 85% right in sign). Trends between faces are barely tested. No measured case had a halogen, a precursor or a large ligand, or was on Mo or a compound.", "In all 26 whole reactions that were checked against tabulated enthalpies (of metal halides, carbonyls and RuO₄), all four methods put the way from the gaseous precursor to the film too far uphill, by a mean 1.6 to 1.9 eV a molecule (47% to 57% of the mean size). Their spread doesn't show this error, and how it's shared among the steps is unknown.", "That check is of clean faces. Among spectators only two values were checked, water's binding among O on Ru and CO's barrier to burning among O on Rh (with 0.44 of a layer, against the measured 0.5), and the mean absolute error was 0.18 eV (20% of the mean size) in rev-vdW-DF2, 0.33 (37%) in r²SCAN+rVV10, 0.18 (21%) in optB88-vdW and 0.27 (30%) in RPBE. These are too few for a pass.", "A lower arrangement may exist. A fragment that is no step's reactant has seldom had such a start.", "Of 161 random states and tops on covered faces, a search twice as long from another seed found one lower by over 0.1 eV for 29 (18%), by 1.12 eV at most, and only a higher one for 25. It found one for 1 of the 2 that had none.", "In 14 random cases with no spin in the narrower cells, VASP's r²SCAN+rVV10 gave the saddles' heights over their two ends within 0.008 eV of this program's on average (1.0% of their mean size), and 0.04 eV at worst."], "search": "The learned potential PET-MAD relaxed 112 starts, and then 96 changes to the lowest. The starts brought the free molecule down onto the layer, and as that could bond its centre to the surface, 72 more were docked. Another learned potential relaxed the lowest again, with more starts. DFT relaxed 4 of the proposed structures.", "reaction": "Ta(CH3O)5(g) → Ta(CH3O)5*", "its_energy_eV": {"covered": {"rev-vdW-DF2": -2.15, "r²SCAN+rVV10": -2.44, "optB88-vdW": -2.33, "RPBE": -0.15, "range": "2.29 eV, 130% of their mean size (0.29 eV without RPBE)", "signs": "agree"}, "clean": {"rev-vdW-DF2": -3.4, "r²SCAN+rVV10": -3.8, "optB88-vdW": -3.54, "RPBE": -1.38}}, "rise_from_the_clean_face_eV": {"rev-vdW-DF2": 1.24, "r²SCAN+rVV10": 1.36, "optB88-vdW": 1.21, "RPBE": 1.23, "range": "0.15 eV, 12% of their mean size (0.15 eV without RPBE)", "signs": "agree"}, "in_rev-vdW-DF2": {"bonded": "Ta to 5 Al; O to 1 Al (×4)", "bonded_on_the_clean_face": "Ta to 4 Al and 1 Ta; O to 1 Al (×4)", "bonds_to_the_slab_Å": {"Ta1–Al(l)": [2.89, 3.0, 3.0, 3.01, 3.01], "O6–Al(l)": [1.89], "O11–Al(l)": [1.89], "O16–Al(l)": [1.92], "O21–Al(l)": [1.92]}, "own_bonds_Å": {"Ta1–O6": 2.08, "C2–O6": 1.44, "Ta1–O11": 2.08, "C7–O11": 1.44, "Ta1–O16": 2.06, "C12–O16": 1.44, "Ta1–O21": 2.06, "C17–O21": 1.44, "Ta1–O26": 1.97, "C22–O26": 1.41}, "bader_charge_e": -1.76, "bader_charges_e": {"Ta1": 1.99, "C2": 0.46, "O6": -1.33, "C7": 0.46, "O11": -1.33, "C12": 0.45, "O16": -1.31, "C17": 0.45, "O21": -1.32, "C22": 0.52, "O26": -1.1}, "work_function_eV": {"the_layer_alone": 4.32, "with_it": 3.39}, "structure_Å": "Ta1 0.00 0.00 4.68; C2 2.91 0.69 5.87; H3 3.16 1.76 5.81; H4 2.38 0.48 6.81; H5 3.83 0.10 5.81; O6 2.05 0.33 4.77; C7 -0.06 2.99 5.88; H8 -0.91 3.69 5.84; H9 -0.07 2.42 6.81; H10 0.88 3.56 5.80; O11 -0.16 2.07 4.77; C12 1.33 -2.66 5.66; H13 1.40 -2.10 6.60; H14 2.31 -2.66 5.17; H15 1.01 -3.70 5.85; O16 0.36 -2.03 4.80; C17 -2.90 0.65 5.66; H18 -3.15 1.60 5.17; H19 -2.37 0.86 6.60; H20 -3.83 0.09 5.86; O21 -2.05 -0.13 4.80; C22 -0.61 -0.78 7.63; H23 -1.25 -0.16 8.28; H24 0.15 -1.25 8.27; H25 -1.23 -1.57 7.17; O26 0.02 0.03 6.65; Al(l) 0.04 2.46 2.94; Al(l) -2.39 -0.71 3.00; Al(l) 2.38 0.63 2.93; Al(l) -0.13 -2.49 3.00; Al(l) -0.01 -0.01 1.79"}, "doubts": ["Some of these results are doubtful; see the notes after them."], "notes_on_the_results": {"doubts": ["In rev-vdW-DF2 1 of 4 starts of Ta(CH3O)5* on the clean face didn't stay as they were. The lowest of those became Ta(CH3O)4* + CH3O*, 0.36 eV above the given state, which may be short-lived."]}, "run_times": ["a search for a fragment's layers with the learned potential PET-MAD (152 atoms): 2,375 s on 16 vCPUs (AMD EPYC).", "anneals by molecular dynamics, and relaxations with a learned potential, and not DFT (144 atoms): 146 s on one shared H100.", "relaxations with a learned potential, and not DFT, 2 runs (144 to 170 atoms): 1 to 61 s each on one shared H100.", "rev-vdW-DF2 relaxation of a slab in our DFT code, 5 runs (144 to 170 atoms): 104 to 1,259 s each on 16 vCPUs (AMD EPYC).", "rev-vdW-DF2 single point on a slab in our DFT code, with a search for lower electronic states, 2 runs (144 atoms): 46 to 279 s each on 16 vCPUs (AMD EPYC).", "a search for a fragment's poses with the learned potential PET-MAD (170 atoms): 2,678 s on 16 vCPUs (AMD EPYC).", "a run of our DFT code that needed more memory, 2 runs (144 to 170 atoms): 281 to 311 s each on 16 vCPUs (AMD EPYC).", "rev-vdW-DF2 single point on a slab in our DFT code, with a search for lower electronic states, 2 runs (144 to 170 atoms): 188 to 288 s each on 32 vCPUs (AMD EPYC, Intel Xeon).", "r²SCAN+rVV10 single point on a slab in our DFT code, with a search for lower electronic states, 2 runs (144 to 170 atoms): 249 to 637 s each on 16 vCPUs (AMD EPYC, Intel Xeon).", "optB88-vdW single point on a slab in our DFT code, with a search for lower electronic states, 2 runs (144 to 170 atoms): 84 to 226 s each on 16 vCPUs (AMD EPYC, Intel Xeon).", "RPBE single point on a slab in our DFT code, with a search for lower electronic states, 2 runs (144 to 170 atoms): 64 to 212 s each on 16 vCPUs (AMD EPYC, Intel Xeon).", "rev-vdW-DF2 force constants of an adsorbate by finite differences in our DFT code, 5 runs (170 atoms): 1,015 to 2,463 s each on 16 vCPUs (AMD EPYC, Intel Xeon)."]}